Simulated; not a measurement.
{"formula": "K2Zn(CN)4", "space_group": "Fd-3m", "property": "the elastic constants, and the bulk, shear and Young's moduli", "method": {"name": "small strains, starting from the crystal as relaxed in BEEF-vdW", "program": "VASP 6.6.1", "run_in": "BEEF-vdW", "as_run": ["VASP strained the relaxed crystal, in BEEF-vdW."], "in_general": "The cell is strained slightly along each independent direction, its atoms are relaxed, and the elastic constants are read from the stresses, in the ground state's own method and magnetic order. The moduli are Hill's means for a dense polycrystal at 0 K. They say how a perfect crystal gives at first, and nothing of when it yields or breaks. Our DFT code, VASP or ABINIT gives the forces and stresses, and our own scripts fit the constants to them. Outside our DFT code they also relax the atoms, and they correct VASP's stress for its cutoff."}, "notes": ["VASP strained the relaxed crystal, in BEEF-vdW."], "structure": {"origin_choice": 2, "cell": {"a": 12.741}, "sites": [["K", "16c", 0, 0, 0], ["Zn", "8b", 0.375, 0.375, 0.375], ["C", "32e", 0.283, 0.283, 0.283], ["N", "32e", 0.23, 0.23, 0.23]], "relaxed_in": "BEEF-vdW", "starting_structure": "a calculated one from the Materials Project"}, "values": {"bulk_modulus_in_GPa": 18, "shear_modulus_in_GPa": 4, "Young's_modulus_in_GPa": 12}, "notes_on_the_results": {"notes": ["Elastic constants in GPa (atoms relaxed under strains of about 1%): C₁₁ = 25.1, C₁₂ = 14.4, C₄₄ = 3.5.", "A polycrystal, by Hill's mean: bulk modulus 18.0 GPa, shear modulus 4.2 GPa, Young's modulus 11.6 GPa, Poisson's ratio 0.39."]}, "run_times": {"this_calculation": ["The learned potential PET-OMat, finite-difference Hessian to precondition DFT's relaxation, 3 runs (22 atoms): 13 to 18 s each on 4 vCPUs (AMD EPYC), summing to 46 s.", "VASP, BEEF-vdW relaxation in a fixed cell for the elastic constants, 3 runs (22 atoms, 4×4×4 k-mesh): from 3.3 min (2 steps) to 15 min (7 steps) on 32 vCPUs, summing to 28 min.", "Together these used 15 vCPU-hours."]}}